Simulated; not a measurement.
{"formula": "Ba2ScAlTe5", "space_group": "Cmc2_1", "property": "lattice thermal conductivity", "of": {"temperature_K": 600}, "method": {"name": "the phonons' Boltzmann equation with three-phonon, four-phonon and isotope scattering, and wave-like tunnelling between branches, on forces from r²SCAN+rVV10", "program": "The DFT code, phono3py 4.13 and FourPhonon 1.3, with our own scripts for the force constants", "known_error": "In our test of r²SCAN near 300 K on 44 crystals that are bonded in three dimensions, it lay typically 13% above single crystals' measured values and 50% above polycrystals', and one in ten was off by a factor of 2."}, "notes": ["The crystal is taken as perfectly ordered, and any mixing of its elements on one kind of site, as in a solid solution, would usually lower the conductivity, and greatly if their masses differ widely.", "The conductivity is a mean over directions, for the perfect lattice as it is at 0 K, whether or not that survives to this temperature.", "The force constants were fitted to the forces in 78 randomly displaced supercells, with Born charges found by perturbation theory with r²SCAN.", "The strongest bonds set the cubic forces' share, which says little of a loosely held atom.", "The carriers' medians are weighted by the heat that each mode carries, and that of the free path needn't be the product of the other two. These medians follow whichever modes still carry the heat, so more scattering can raise them.", "The carriers' speed along a direction is only its part that way, and the figures that name no direction are of the mean.", "Branches are counted from the lowest at each wavevector.", "The phonons' mesh has 390 wavevectors, and a listed mode's share of the heat is that of all its equivalent wavevectors together. The modes nearest Γ also stand for the longer waves that the mesh misses, so their shares, and those of the lowest frequencies, depend on the mesh. The four-phonon rates are sampled at random, so the lifetime and share of a mode that is scattered mostly that way can be far off.", "Tunnelling between branches is in the conductivity, and is left out of the shares of the heat and of the medians.", "An element's sites are numbered in the order in which the structure lists them.", "Wavevectors q are in the reciprocal axes of the conventional cell. After ≡ comes the shortest equivalent one.", "The values leave out spin–orbit coupling.", "The remaining notes are on the crystal's structure and ground state.", "The gap in r²SCAN+rVV10 is typically 20 to 30% too narrow, by our tests.", "With spin–orbit coupling a gap in r²SCAN+rVV10 is usually too narrow, so it needn't be nearer the real one than the gap without."], "structure": {"cell": {"a": 4.408, "b": 19.972, "c": 14.038}, "sites": [["Ba", "4a", 0, 0.1219, 0], ["Ba", "4a", 0, 0.1288, 0.3675], ["Sc", "4a", 0, 0.2065, 0.6626], ["Al", "4a", 0, 0.4367, 0.2573], ["Te", "4a", 0, 0.0496, 0.6493], ["Te", "4a", 0, 0.2952, 0.0271], ["Te", "4a", 0, 0.3093, 0.3109], ["Te", "4a", 0, 0.3479, 0.6819], ["Te", "4a", 0, 0.5004, 0.4161]], "relaxed_in": "r²SCAN+rVV10", "starting_structure": "a calculated one from the Alexandria database"}, "values": {"conductivity_W_per_m_K": 0.72, "conductivity_by_axis_W_per_m_K": {"a": 1.3, "b": 0.37, "c": 0.52}, "isotopically_pure_conductivity_W_per_m_K": 0.73, "conductivity_in_100_nm_grains_W_per_m_K": 0.64, "conductivity_by_axis_within_one_100_nm_grain_W_per_m_K": {"a": 1.1, "b": 0.31, "c": 0.45}, "frequency_below_which_heat_is_carried_in_100_nm_grains_cm-1": {"50%": 38, "90%": 102}, "percent_of_heat_by_the_lowest_three_branches_in_100_nm_grains": 44, "lattice_thermal_diffusivity_mm2_per_s": 0.61, "isochoric_heat_capacity_MJ_per_m3_K": 1.19, "heat_carriers": {"median_free_path_nm": 8.3, "median_speed_km_per_s": 1.5, "median_lifetime_ps": 5.2, "percent_of_heat_capacity_that_carries_half_the_heat": 1.5}, "heat_carriers_along_the_best_direction": {"median_speed_km_per_s": 1.3, "median_lifetime_ps": 4.2, "percent_of_heat_capacity_that_carries_half_the_heat": 1.9}, "heat_carriers_along_the_worst_direction": {"median_speed_km_per_s": 1.1, "median_lifetime_ps": 11, "percent_of_heat_capacity_that_carries_half_the_heat": 0.17}, "frequency_below_which_heat_is_carried_cm-1": {"50%": 33, "90%": 95}, "percent_of_heat_by_frequency_cm-1": {"0 to 20": 27, "20 to 40": 32, "40 to 60": 19, "60 to 80": 9, "80 to 100": 4, "100 to 120": 2, "120 to 140": 1, "140 to 160": 0, "160 to 180": 2, "over 180": 4}, "percent_of_heat_by_branch": {"1": 21, "2": 17, "3": 13, "4": 9, "5": 4, "6": 3, "7 to 54": 34}, "modes_that_carry_the_most_heat": [{"branch": 1, "at": "q = (1/13, 0, 1/5)", "equivalent_wavevectors": 4, "frequency_cm-1": 13, "speed_km_per_s": 1.8, "lifetime_ps": 43, "percent_of_heat": 2.9}, {"branch": 3, "at": "q = (0, 0, 1/5)", "equivalent_wavevectors": 2, "frequency_cm-1": 14, "speed_km_per_s": 2.9, "lifetime_ps": 32, "percent_of_heat": 2.5}, {"branch": 1, "at": "q = (1/13, 0, 0)", "equivalent_wavevectors": 2, "frequency_cm-1": 12, "speed_km_per_s": 2.0, "lifetime_ps": 37, "percent_of_heat": 1.9}, {"branch": 4, "at": "q = (1/13, 1/3, 1/5)", "equivalent_wavevectors": 8, "frequency_cm-1": 32, "speed_km_per_s": 3.1, "lifetime_ps": 5.4, "percent_of_heat": 1.9}, {"branch": 1, "at": "q = (1/13, 1/3, 1/5)", "equivalent_wavevectors": 8, "frequency_cm-1": 16, "speed_km_per_s": 1.9, "lifetime_ps": 15, "percent_of_heat": 1.8}, {"branch": 2, "at": "q = (0, 1/3, 0)", "equivalent_wavevectors": 2, "frequency_cm-1": 11, "speed_km_per_s": 2.0, "lifetime_ps": 39, "percent_of_heat": 1.8}, {"branch": 2, "at": "q = (1/13, 0, 1/5)", "equivalent_wavevectors": 4, "frequency_cm-1": 14, "speed_km_per_s": 1.8, "lifetime_ps": 26, "percent_of_heat": 1.7}, {"branch": 2, "at": "q = (1/13, 1/3, 1/5)", "equivalent_wavevectors": 8, "frequency_cm-1": 17, "speed_km_per_s": 1.7, "lifetime_ps": 16, "percent_of_heat": 1.6}], "heat_capacity_weighted_anharmonic_linewidth_percent_of_frequency": 3.9, "cubic_forces_at_classical_thermal_displacements_percent_of_harmonic": 29, "four_phonon_percent_of_heat_carrying_phonons_scattering": 17, "tunnelling_percent_of_conductivity": 22}, "ground_state": {"method": "r²SCAN+rVV10", "program": "dft", "energy_above_hull_meV_per_atom": 7, "magnetic_order": "none"}, "notes_on_the_results": {"notes": ["The conductivity would be 20% higher without four-phonon scattering, and 2% lower in the relaxation-time approximation.", "Our own correction for the longest sound waves, which phono3py's mesh samples poorly, gives 9% of the conductivity.", "The grains' walls are taken to scatter every phonon. The conductivity in grains includes 0.16 W/(m K) of tunnelling, which was calculated again with the walls' scattering added to the modes' widths. The values by axis within one grain include tunnelling.", "Tunnelling isn't calculated again for the mean values without four-phonon scattering and with one isotope of each element, but is held at 0.16 W/(m K).", "By the fitted force constants, the lowest optical mode at Γ is 24 cm⁻¹, with 66% of its kinetic energy on Te (23% on Te1 and 17% on Te2) and 29% on Ba (15% on Ba2 and 14% on Ba1); and the lowest mode of the waves that double the cell, at the zone-boundary point q = (1, 0, 0) ≡ (0, 1, 0), is 16 cm⁻¹, moving the atoms mostly along c, with 51% of its kinetic energy on Te (18% on Te4 and 17% on Te2) and 43% on Ba (24% on Ba2 and 19% on Ba1). Under 40 cm⁻¹ the fit can be off by tens of cm⁻¹, and can hide a weak instability. A mode can be low because its atoms are heavy, so these shares needn't show which atom is held most loosely.", "A separate calculation of its harmonic spectrum, by frozen waves, found no imaginary mode at its own wavevectors."]}, "run_times": {"this_property": ["Drawing of randomly displaced supercells: 1 s on 4 vCPUs (AMD EPYC).", "r²SCAN+rVV10 single point, 82 runs: from 10 s (72 atoms, 2 k-points) to 2.0 min (90 atoms, 2×2×2 k-mesh) on 16 vCPUs, summing to 47 min.", "r²SCAN DFPT permittivity and Born charges with their ground state (18 atoms, 81 k-points, further k-points of its own for the field's response): 3.1 min on 16 vCPUs (Intel Xeon).", "phono3py and FourPhonon, phonon Boltzmann transport with three-phonon scattering and randomly sampled four-phonon processes, after a fit of force constants to given forces (18 atoms, 390 three-phonon q-points): 4.0 min on 16 vCPUs (AMD EPYC).", "Together these used 14 vCPU-hours."]}}